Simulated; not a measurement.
{"formula": "Cs2CuNbS4", "space_group": "Fddd", "property": "effective masses", "method": {"name": "r²SCAN+rVV10 without spin–orbit coupling or phonons, as the bare bands' conductivity masses, averaged over each edge's carriers at 300 K", "program": "The DFT code and BoltzTraP2 26.3.1", "known_error": "In our tests against HSE06 with spin–orbit coupling, r²SCAN's mean masses were 8% off for the electrons of 12 semiconductors and 13% off for the holes of nine, which were mostly too light."}, "notes": ["A carrier's mass is the harmonic mean over directions.", "The distance to the next band is the least at one k-point, among the states within 0.1 eV of the edge.", "Coordinates of k are in the reciprocal axes of the conventional cell.", "The remaining notes are on the crystal's structure and ground state.", "r²SCAN+rVV10 puts Cu's and Ag's filled d levels too high, so such a compound's gap is typically 0.6 to 1.1 eV too narrow, and can close."], "structure": {"origin_choice": 2, "cell": {"a": 5.581, "b": 14.055, "c": 24.314}, "sites": [["Cs", "16g", 0.125, 0.125, 0.3008], ["Cu", "8a", 0.125, 0.125, 0.125], ["Nb", "8b", 0.125, 0.125, 0.625], ["S", "32h", 0.1212, 0.281, 0.8227]], "relaxed_in": "r²SCAN+rVV10", "starting_structure": "a calculated one from the Alexandria database"}, "values": {"electron_mass_mₑ": 1.8, "electron_masses_by_direction_mₑ": {"along a": 1.4, "along c": 2.1, "along b": 2.3}, "electron_density_of_states_mass_mₑ": 1.7, "effective_density_of_conduction_states_at_300_K_per_cm3": 5.7e+19, "conduction_bottom_at": "Γ", "distance_to_the_next_conduction_band_eV": 0.07, "hole_mass_mₑ": 2.0, "hole_masses_by_direction_mₑ": {"along a": 1.2, "along c": 1.9, "along b": 5.8}, "hole_density_of_states_mass_mₑ": 3.0, "effective_density_of_valence_states_at_300_K_per_cm3": 1.3e+20, "valence_top_at": "near k = (0.55, 0, 0.04)", "distance_to_the_next_valence_band_eV": 0.1}, "ground_state": {"method": "r²SCAN+rVV10", "program": "dft", "energy_above_hull_meV_per_atom": 0, "magnetic_order": "none"}, "run_times": {"this_property": ["r²SCAN+rVV10 single point with band energies, 5 runs (16 atoms, 20 k-points): from 12 s (bands at 40 k-points) to 33 s (bands at 320 k-points) on 16 vCPUs, summing to 2.2 min.", "r²SCAN+rVV10 single point with band energies (16 atoms, 20 k-points, bands at 1 k-point): 16 s on 4 vCPUs (Intel Xeon).", "BoltzTraP2, band interpolation and Boltzmann transport (16 atoms, 10 bands, 383 irreducible k-points): 3 s on 4 vCPUs (AMD EPYC).", "Together these used 37 vCPU-minutes."]}}